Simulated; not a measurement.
{"formula": "Ni2PdSi2", "space_group": "P4/mbm", "property": "relaxed structure and formation energy", "method": {"name": "r²SCAN", "program": "dft", "known_error": "On alloys and other crystals with few anions or none in our tests, it missed measured formation enthalpies by 0.05 eV per atom and volumes by 1.5% on average. Its competing phases and elements may have used any of our builds. Put on one zero, their energies agreed within 0.13 meV per atom in nine of ten, but about one magnetic run in fifty ended in another state."}, "notes": ["A learned potential took the relaxation's first steps, and DFT finished it. No distortion of lower symmetry was looked for, except any that an order of spins or orbitals brings, so the crystal may be unstable against one.", "The hull is built from a list of measured and predicted phases of these elements, in the same method. Most of those were relaxed by a learned potential and then loosely by DFT, which in a few left the potential's cell as it was.", "In our tests the cohesive energies of 22 transition metals missed by 0.4 eV per atom on average, and a compound carries its elements' errors in proportion.", "The states at the Fermi level are averaged over about 0.1 eV.", "Our list of phases has no other structure of this formula, so none was compared."], "values": {"formation_energy_eV_per_atom": -0.508, "energy_above_hull_meV_per_atom": 71, "cohesive_energy_eV_per_atom": 5.06, "band_gap_eV": 0.0, "states_at_fermi_level_per_eV_per_atom": 0.14, "unenhanced_sommerfeld_coefficient_mJ_per_K2_per_mol_of_atoms": 0.33, "density_g_per_cm3": 7.82, "volume_Å3_per_atom": 11.9, "magnetic_order": "none", "dimensions_of_bonding": 3, "is_polar": false, "nearest_neighbours_Å": {"Ni–Si": 2.35, "Pd–Si": 2.49}, "neighbours": {"Ni": "6 Si (4 at 2.35 and 2 at 2.39 Å), 3 Ni (1 at 2.59 and 2 at 2.78 Å) and 4 Pd at 2.88 Å", "Pd": "4 Si at 2.49 Å, 2 Pd at 2.78 Å and 8 Ni at 2.88 Å", "Si": "6 Ni (4 at 2.35 and 2 at 2.39 Å), 2 Pd at 2.49 Å and 3 Si (1 at 2.77 and 2 at 2.78 Å)"}, "lowest_mixture_of_other_formulas": [{"formula": "NiPdSi", "space_group": "P4/nmm", "share_of_atoms": 0.6, "formation_energy_eV_per_atom": -0.648, "structure_is_by_analogy": true}, {"formula": "NiSi", "space_group": "Pnma", "share_of_atoms": 0.4, "formation_energy_eV_per_atom": -0.475, "structure_is_from": "the Materials Project"}], "energy_above_that_mixture_meV_per_atom": 71}, "structure": {"cell": {"a": 6.54, "c": 2.781}, "sites": [["Ni", "4g", 0.1402, 0.6402, 0], ["Pd", "2b", 0, 0, 0.5], ["Si", "4h", 0.3504, 0.8504, 0.5]], "relaxed_in": "r²SCAN", "before_relaxation": {"source": "a calculated one from the Alexandria database", "space_group": "P4/mbm", "cell": {"a": 6.607, "c": 2.811}, "sites": [["Ni", "4g", 0.1393, 0.6393, 0], ["Pd", "2b", 0, 0, 0.5], ["Si", "4h", 0.3492, 0.8492, 0.5]]}}, "notes_on_the_results": {"notes": ["The formation energy is relative to ferromagnetic fcc Ni, fcc Pd (ferromagnetic in r²SCAN, unlike the real metal; the moments lower that metal by about 10 meV per Pd atom) and diamond Si.", "No lower state came from starting with parallel spins.", "Its electrons could fill whole bands, but these overlap the next by at least 1.02 eV."]}, "run_times": {"relaxation_and_ground_state": ["The learned potential PET-OMat, first guess at the structure, which DFT may not use (10 atoms): 8 s on 4 vCPUs (Intel Xeon).", "r²SCAN single point, 5 runs (10 atoms): from 9 s (256 k-points, light settings) to 18 s (704 k-points) on 4 vCPUs (Intel Xeon), summing to 70 s.", "r²SCAN relaxation (10 atoms, 288 k-points, 6 steps): 19 s on 4 vCPUs (Intel Xeon).", "r²SCAN relaxation (10 atoms, 704 k-points, 5 steps): 10 s on 16 vCPUs (Intel Xeon).", "r²SCAN single point with band energies (10 atoms, 350 k-points, bands at 190 k-points): 13 s on 16 vCPUs (Intel Xeon).", "Together these used 13 vCPU-minutes."]}}